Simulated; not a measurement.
{"formula": "UH2Br", "space_group": "R-3m", "property": "band gap", "method": {"name": "HSE06, without phonons or spin–orbit coupling", "program": "dft", "known_error": "We have no test on such magnets, and in our tests on four magnetic dioxides of actinides HSE06 missed the measured gap by 0.3 eV on average."}, "notes": ["Spin–orbit coupling, which is left out, splits a partly filled f shell, and may change this gap markedly.", "Coordinates of k are in the reciprocal axes of the conventional cell.", "The remaining notes are on the crystal's structure and ground state.", "A partly filled 5f shell has several states in r²SCAN, and a calculation can end in one that is up to 0.1 eV per atom above the lowest, with another gap and another ranking of the magnetic orders.", "The ground state's moments on uranium are the spins alone, without the orbital moments that spin–orbit coupling brings. The real moments on uranium, and their order, may be quite different, or they may vanish.", "r²SCAN puts the filled 5f levels of uranium too high and the empty ones too low, so the real gap may be much wider than r²SCAN's.", "r²SCAN+rVV10 can choose the wrong magnetic order, or give one to a crystal that really has none."], "structure": {"cell": {"a": 3.862, "c": 31.249}, "sites": [["U", "6c", 0, 0, 0.1148], ["H", "6c", 0, 0, 0.1879], ["H", "6c", 0, 0, 0.4533], ["Br", "6c", 0, 0, 0.2833]], "relaxed_in": "r²SCAN+rVV10", "starting_structure": "a calculated one from the Open Quantum Materials Database"}, "values": {"band_gap_eV": 1.67, "gap_type": "direct", "valence_top_at": "zone-boundary point k = (0, 0, 1.5)", "conduction_bottom_at": "zone-boundary point k = (0, 0, 1.5)", "least_direct_gap_eV": 1.67, "band_gap_with_spin_orbit_eV": null}, "ground_state": {"method": "r²SCAN+rVV10", "program": "dft", "energy_above_hull_meV_per_atom": 6, "band_gap_eV": 0.39, "band_gap_with_spin_orbit_eV": 0.31, "magnetic_order": "antiferromagnetic"}, "notes_on_the_results": {"notes": ["The valence bands are as high at Γ, to within 0.01 eV.", "HSE06 with spin–orbit coupling isn't set up here for magnets. The change that the coupling makes in r²SCAN+rVV10 would leave a gap of 1.59 eV, but what it does to this partly filled shell there needn't hold in HSE06."]}, "run_times": {"this_property": ["HSE06 single point with band energies, 2 runs (8 atoms, 64 k-points, bands at 3 k-points, spin-polarised): 2.3 to 3.1 min each on 16 vCPUs (Intel Xeon).", "PBEsol+U single point, 2 runs (8 atoms, 25 k-points, spin-polarised): 11 to 20 s each on 4 vCPUs (Intel Xeon).", "PBEsol+U search for the lowest filling of the orbitals (8 atoms, 25 k-points, spin-polarised, light settings): 36 s on 4 vCPUs (Intel Xeon).", "Together these used 91 vCPU-minutes."]}}